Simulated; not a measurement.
{"formula": "Y2NiSn3", "space_group": "Cm", "property": "orbital make-up of the electronic states", "method": {"name": "r²SCAN, with Löwdin's projections of the states", "program": "our DFT code", "known_error": "In our tests on 61 crystals, our DFT code and VASP agreed within 0.05 eV on a centre and 1 point on a share nine times in ten, but another choice of orbitals often changes a share by 10 to 60% of itself, and typically moves a centre by 0.1 eV, or by 0.3 for an early metal's d and 0.7 for a metal's p."}, "notes": ["Our DFT code projects the states on free atoms' orbitals, made orthogonal by Löwdin's method, and our own script averages over energy, so counts and shares are approximate.", "A shell's centre is the mean energy of the middle 80% of its filled states, over all its element's atoms, and its marks are the means around their 10% and 90% points. Its count includes its share of the bonds, so a formally empty shell has one too.", "Energies are from the Fermi level, and states are counted down to −12 eV, or −17 for Y 4d, Sn 5s and Sn 5p. A shell may have gaps between its marks, so its centre is a mean and needn't be a level. Weight in a distant band can pull a mark far out, and the centre too.", "Densities of states are of both spins, and are converged to about 5%, except beside narrow peaks and in dips. Those at the Fermi level are averaged over about 0.1 eV, so beside a steep edge they take in its tail.", "The rest of the states lies in shells that aren't named, such as most elements' outer s, or in no orbital, as between the atoms. Most metals' empty p shells aren't projected on, so their neighbours' counts and shares take in part of that weight.", "The d shell of Y is wide enough to take in part of the neighbours' states, so its weight in the filled states and at the Fermi level can be too high.", "These states are calculated without spin–orbit coupling, which would split Sn 5p."], "structure": {"cell": {"a": 11.048, "b": 4.505, "c": 7.254, "beta": 129.5}, "sites": [["Y", "2a", 0, 0, 0], ["Y", "2a", 0.1282, 0, 0.6053], ["Ni", "2a", 0.3819, 0, 0.5502], ["Sn", "2a", 0.3982, 0, 0.2077], ["Sn", "2a", 0.6642, 0, 0.9229], ["Sn", "2a", 0.753, 0, 0.43]], "relaxed_in": "r²SCAN", "starting_structure": "a calculated one from the Alexandria database"}, "values": {"filled_shells": {"Y 4d": {"electrons_per_atom": 2.2, "centre_eV": -2.13, "lower_mark_eV": -6.8, "upper_mark_eV": -0.3}, "Ni 3d": {"electrons_per_atom": 8.9, "centre_eV": -1.87, "lower_mark_eV": -2.9, "upper_mark_eV": -1.0}, "Sn 5s": {"electrons_per_atom": 1.4, "centre_eV": -7.7, "lower_mark_eV": -9.8, "upper_mark_eV": -3.5}, "Sn 5p": {"electrons_per_atom": 2.8, "centre_eV": -2.93, "lower_mark_eV": -6.3, "upper_mark_eV": -0.8}}, "states_at_the_fermi_level_per_eV_per_atom": 0.65, "mean_states_per_eV_per_atom_in_ranges_from_the_fermi_level": {"−1.5 to 0 eV": 0.72, "−0.3 to 0 eV": 0.56, "0 to 0.3 eV": 0.61, "0 to 1.5 eV": 0.48}, "shares_at_the_fermi_level_percent": {"Y 4d": 49, "Sn 5p": 27, "Ni 3d": 15, "Sn 5s": 4, "the rest": 6}, "states_at_the_fermi_level_per_eV_per_atom_of_its_element": {"Y 4d": 0.96, "Ni 3d": 0.57, "Sn 5s": 0.046, "Sn 5p": 0.35}}, "ground_state": {"method": "r²SCAN", "program": "our DFT code", "energy_above_hull_meV_per_atom": 85, "magnetic_order": "none"}, "notes_on_the_results": {"notes": ["Within 1.5 eV of the Fermi level the density of states, per eV and atom and averaged over about 0.1 eV, is highest (1.35) at the lower end of that range. Within 1.5 eV of the Fermi level it is lowest (0.31) at +0.75 eV."]}, "run_times": {"this_property": ["Our DFT code, r²SCAN single point with density of states (6 atoms, 9×9×9 k-mesh, 17×17×17 k-mesh for the density of states): 2.0 min on 16 vCPUs (Intel Xeon)."]}}